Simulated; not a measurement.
{"formula": "FrTlH", "space_group": "R-3m", "property": "optical response and colour of a metal", "method": {"name": "r²SCAN+rVV10", "program": "dft", "known_error": "In our tests on 21 metals, its reflectance near 633 nm missed the measured one by 4 percentage points in the median, but by 19 to 28 in copper, TiN and AuAl₂, and in an earlier test by 38 in VN."}, "notes": ["The spectrum is that of independent particles, without local fields or spin–orbit coupling. The free electrons' damping isn't calculated, but taken as 0.1 eV. The transitions between bands are smeared by 0.1 eV, and their lifetimes, which would smooth peaks and dips, are left out.", "A reflectance is a flat surface's at normal incidence, and the colour is that of its mirror reflection in daylight. They and ε are means over polarisations. The film is free-standing and has that mean ε, and the sunlight is AM1.5G. The sphere is far smaller than the wavelength, and a value for a range is a mean over photon energy. The dip is the lowest clear local minimum from 390 to 750 nm, and its place is only rough.", "The remaining notes are on the crystal's structure and ground state.", "Nearly all the compounds of Fr from which the hull is built are copies of like elements' compounds, so a missing competing phase is likelier than usual.", "The ground state's two gaps alone don't show whether spin–orbit coupling has inverted the bands."], "caution": "Some of these results are doubtful; see the notes after them.", "values": {"unscreened_plasma_energy_of_free_electrons_eV": null, "polarisation_of_plasmon_and_onset": "none, as they are those of the mean ε", "lowest_plasmon_eV": null, "interband_onset_eV": null, "reflectance_percent": {"450 nm": 39, "550 nm": 36, "633 nm": 37, "650 nm": 39}, "permittivity_at_633_nm": {"ε1": 1.1, "ε2": 6.9}, "dip_in_reflectance": {"wavelength_nm": 520, "reflectance_percent": 34}, "interband_ε2": {"0.5 eV": 14, "0.75 eV": 18, "1 eV": 15, "1.25 eV": 13, "1.5 eV": 10, "2 eV": 6.9, "3 eV": 4.3, "5 eV": 4.0}, "colour_CIELAB": {"L*": 67, "a*": 3, "b*": -2, "C*": 3}, "sunlight_absorbed_by_an_opaque_piece_percent": 61, "daylight_through_a_10_nm_film_percent": 55, "width_of_hyperbolic_range_eV": 0.0, "absorption_of_a_small_sphere_in_water_um2_per_um3": {"400 to 700 nm": 26, "700 to 1350 nm": 5.8}, "mean_interband_ε2_from_800_to_2500_nm": 15}, "structure": {"cell": {"a": 5.427, "c": 23.309}, "sites": [["Fr", "6c", 0, 0, 0.1025], ["Tl", "6c", 0, 0, 0.3273], ["H", "6c", 0, 0, 0.2412]], "relaxed_in": "r²SCAN+rVV10", "starting_structure": "a guess, made by putting other elements into another crystal's structure, with its cell estimated from like compounds, by learned potentials and a fit to DFT's volumes"}, "ground_state": {"method": "r²SCAN+rVV10", "program": "dft", "energy_above_hull_meV_per_atom": 0, "magnetic_order": "none"}, "notes_on_the_results": {"notes": ["In this method it is a semimetal, whose few free carriers depend on how the Fermi level is smeared. Their plasma energy comes out about 0.5 eV (0.6 across c and 0.1 along c), which is too rough to count as a value, and the plasmon gets none either.", "Up to 8 eV, the mean ε₂ of the transitions between bands has local peaks of 18 at 0.7 eV and 5.3 at 4.2 eV. It is already over 1 at 0.3 eV, the lowest energy that is looked at, so no onset is given.", "At 633 nm, by axis, ε is −1.7 + 9.4i across c and 6.8 + 1.9i along c. Depending on the polarisation, it reflects 46% across c and 21% along c, a contrast of 24 points by the unrounded values.", "Between 0.5 and 5 eV, a small sphere of it in water absorbs with its most prominent peak at 4.28 eV, where its cross-section for each volume is 61 μm² per μm³ and ε is −0.67 + 2.3i for the polarisation that absorbs most. The sphere's plasmon needs ε₁ near −3.5 and a small ε₂.", "From 1.68 eV to 4.49 eV, ε₁ is negative for one polarisation and positive for another, and that is the widest of several such stretches. But to count as hyperbolic it has to be larger in size than ε₂ in both, and no such range is 0.05 eV wide. Within that stretch it comes nearest at 2.80 eV, where ε is −2.5 + 5.4i across c and 8.5 + 2.1i along c.", "The remaining notes are on the crystal's structure and ground state.", "The ground state's bands, in r²SCAN+rVV10, touch or overlap only slightly, and that functional can close a real gap."]}, "run_times": {"this_property": ["r²SCAN+rVV10 single point with independent-particle optics (6 atoms, 320 k-points, 54 empty bands, k·p interpolation between the k-points): 17 min on 4 vCPUs (Intel Xeon)."]}}